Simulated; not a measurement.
{"formula": "C15H13Br4NO4", "space_group": "P-1", "property": "spin–orbit splittings at the band edges", "method": {"name": "r²SCAN with spin–orbit coupling", "program": "dft", "known_error": "In our tests on 11 semiconductors with no atom heavier than tellurium, r²SCAN's split-off energies were typically 5% under the measured ones (in Carrier and Wei, arXiv:cond-mat/0403409), while its gaps are usually too narrow, and its spin splittings have had only one test against measurement (Sakano et al., arXiv:1205.3005)."}, "notes": ["The bands, and so the gap, were made self-consistent with spin–orbit coupling, with no atom moved.", "The crystal has an inversion, which with time reversal keeps every level twofold, so no band's spins are split.", "Coordinates of k are in the reciprocal axes of the conventional cell.", "The remaining notes are on the crystal's structure and ground state.", "In a crystal of molecules, the gap in r²SCAN+rVV10 was typically 35 to 45% narrower than by G₀W₀ in our tests."], "structure": {"cell": {"a": 8.964, "b": 9.547, "c": 11.061, "alpha": 85.38, "beta": 69.74, "gamma": 77.23}, "sites": [["C", "2i", 0.0149, 0.3676, 0.4035], ["C", "2i", 0.0668, 0.148, 0.0595], ["C", "2i", 0.1116, 0.292, 0.0227], ["C", "2i", 0.2339, 0.9269, 0.4676], ["C", "2i", 0.2472, 0.6206, 0.6017], ["C", "2i", 0.2511, 0.7618, 0.6327], ["C", "2i", 0.2634, 0.4363, 0.0729], ["C", "2i", 0.3028, 0.7235, 0.1327], ["C", "2i", 0.3394, 0.5028, 0.6414], ["C", "2i", 0.3479, 0.7794, 0.7011], ["C", "2i", 0.3664, 0.4507, 0.1498], ["C", "2i", 0.3865, 0.5867, 0.1793], ["C", "2i", 0.4402, 0.5188, 0.7113], ["C", "2i", 0.4506, 0.3292, 0.1919], ["C", "2i", 0.4455, 0.6604, 0.7407], ["H", "2i", 0.0232, 0.8628, 0.9831], ["H", "2i", -0.0148, 0.8638, 0.8362], ["H", "2i", 0.0559, 0.2667, 0.3507], ["H", "2i", 0.0441, 0.4569, 0.3374], ["H", "2i", 0.0058, 0.38, 1.049], ["H", "2i", 0.0717, 0.3628, 0.4765], ["H", "2i", 0.172, 0.0607, 0.024], ["H", "2i", 0.1392, 0.0013, 0.4409], ["H", "2i", 0.1778, 0.3004, 0.9196], ["H", "2i", 0.2877, 0.838, 0.3997], ["H", "2i", 0.2938, 0.7112, 0.0393], ["H", "2i", 0.3278, 0.9821, 0.4692], ["H", "2i", 0.4391, 0.2245, 0.1697], ["O", "2i", 0.158, 0.6059, 0.529], ["O", "2i", 0.1555, 0.8746, 0.5951], ["O", "2i", 0.2171, 0.311, 0.0927], ["O", "2i", 0.2258, 0.5281, 0.9996], ["N", "2i", 0.4753, 0.599, 0.2486], ["Br", "2i", 0.0744, 0.7733, 0.2461], ["Br", "2i", 0.3284, 0.3168, 0.6047], ["Br", "2i", 0.351, 0.9684, 0.7377], ["Br", "2i", 0.4144, 0.8799, 0.1174]], "relaxed_in": "r²SCAN+rVV10", "starting_structure": "a measured one from the Crystallography Open Database"}, "values": {"r²SCAN_gap_without_the_coupling_eV": 2.61, "r²SCAN_gap_with_the_coupling_eV": 2.6, "valence_top_at": "near k = (−0.04, 0.25, 0.33)", "conduction_bottom_at": "near k = (−0.17, 0.08, 0.17)", "valence_spin_splitting_meV": 0, "valence_spin_splitting_coefficient_α_eV_Å": 0, "conduction_spin_splitting_meV": 0, "conduction_spin_splitting_coefficient_α_eV_Å": 0}, "ground_state": {"method": "r²SCAN+rVV10", "program": "dft", "energy_above_hull_meV_per_atom": 309, "magnetic_order": "none"}, "notes_on_the_results": {"notes": ["Without the coupling, neither edge is a threefold level that lies clear of the other bands, so no split-off energy is given.", "The remaining notes are on the crystal's structure and ground state.", "Its volume ends 6% smaller than in the measured structure from which it began. The calculation leaves out thermal and zero-point expansion."]}, "run_times": {"this_property": ["r²SCAN single point, 2 runs (74 atoms): 22 s (12 k-points) and 75 s (48 k-points) on 16 vCPUs (Intel Xeon).", "r²SCAN single point with band energies, 3 runs (74 atoms, 12 k-points): from 18 s (bands at 15 k-points) to 1.8 min (bands at 95 k-points) on 16 vCPUs (Intel Xeon), summing to 2.8 min.", "r²SCAN+SOC single point with band energies (74 atoms, 12 k-points, with a search for the band edges over many further k-points): 45 s on 16 vCPUs (Intel Xeon).", "Together these used 82 vCPU-minutes."]}}